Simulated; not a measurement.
{"material": "amorphous Al₅₀Si₂₅Y₂₅ oxide", "family": "silicate glasses and oxynitrides", "design": {"base": "Al", "second": "Si", "second_percent": 25, "third": "Y", "third_percent": 25, "fourth": null, "fourth_percent": 0, "nitrogen": 0}, "nominal_atomic_percent": {"Al": 19.05, "O": 61.9, "Si": 9.52, "Y": 9.52}, "method": "One cell of this glass, which learned potentials quenched from the melt and DFT then relaxed. One cell's values scatter about the glass's. Springs kept the hot anions from pairing. So fast a quench leaves more disorder than a real glass has, and the composition may really crystallise or unmix. VASP then calculated the cells in r²SCAN+rVV10 at one k-point, without spin. A cell counts as relaxed if no force is over 0.15 eV/Å. A learned potential proposes how the ions follow a strain or a field, and directions in which it slides are pinned. That can leave one cell's modulus a fifth too high. The moduli are Voigt's averages, an upper bound. Neighbours are counted within 1.32 times the cation's usual distance to its three nearest anions, and their means are over the cations. The mean bond length averages each kind of bond's median. The formation energy is from the elements' crystals and molecules, whose runs had their own cutoff and k-meshes, with no correction. The electrons' responses are plain r²SCAN's. The spectrum is of independent electrons on a finer mesh, with the empty bands raised by HSE06's shift. Tauc's line is fitted where α is 30,000 to 200,000 per cm, and no gap is given where it ends well below the cells' lowest transitions. The index is at 633 nm, from ε∞ in a finite field, with that spectrum's dispersion.", "check_against_measurements": {"summary": "Against measurements on dense films and bulk glasses of oxides and oxynitrides, this method's mean error, and its root-mean-square error in a change, were: density 1% low and 5% (45 cases); Young's modulus 18% low and 21% (29 cases); index 1% high and 3% (34 cases); dielectric constant κ 3% low and 37% (76 cases); Tauc gap 13% low and 23% (31 cases, and 1 with no value). Over amorphous materials of all sorts, they were 1% high and 2% for 50 bond lengths, and 1% high and 13% for 53 coordination numbers. No formation energy or thermal conductivity was compared.", "properties": {"density": {"bar": "met", "least_change_taken_as_resolved": "12%"}, "Young's modulus": {"bar": "missed, with an error in a change of 21% (23% among films), against a bar of 11% and 64% for predicting no change", "least_change_taken_as_resolved": "26%"}, "refractive index": {"bar": "missed, with an error in a change of 4.1% among films, against a bar of 3.5% and 19% for predicting no change", "least_change_taken_as_resolved": "7%"}, "dielectric constant κ": {"bar": "missed, with an error in a change of 37% (45% among films), against a bar of 15% and 90% for predicting no change", "least_change_taken_as_resolved": "45%"}, "Tauc gap": {"bar": "missed, with an error in a change of 23%, against a bar of 9% and 39% for predicting no change", "least_change_taken_as_resolved": "26%"}, "mean bond length": {"bar": "missed, with an error in a change of 2.7% among films, against a bar of 2% and 22% for predicting no change", "least_change_taken_as_resolved": "4%"}, "mean coordination number": {"bar": "missed, with an error in a change of 13% (15% among films), against a bar of 10% and 69% for predicting no change", "least_change_taken_as_resolved": "17%"}}}, "atoms_in_the_cell": {"Al": 19, "O": 62, "Si": 10, "Y": 9}, "density_g_per_cm3": 3.362, "youngs_modulus_gpa": 100.926, "mean_coordination": 4.737, "mean_bond_length_angstrom": 1.933, "formation_energy_ev_per_atom": -3.311, "bulk_modulus_gpa": 83.695, "shear_modulus_gpa": 38.847, "failures": [], "structure_from_the_learned_potential": {"cubic_cell_side_angstrom": 10.865, "positions_angstrom": {"Al": [[10.133, 8.819, 0.093], [0.096, 3.844, 3.165], [2.043, 6.944, 0.564], [1.436, 6.692, 3.867], [3.876, 2.847, 10.829], [10.599, 5.996, 10.177], [9.262, 5.837, 7.349], [9.892, 3.414, 8.609], [6.019, 1.941, 3.602], [8.17, 10.534, 3.655], [6.974, 4.51, 9.104], [10.555, 0.649, 9.896], [4.231, 10.269, 4.901], [9.587, 6.165, 4.458], [1.33, 10.863, 6.386], [4.579, 3.466, 7.6], [0.133, 2.862, 6.104], [7.593, 9.641, 9.874], [6.128, 1.697, 9.871]], "O": [[7.441, 9.318, 2.553], [4.698, 3.048, 9.288], [3.592, 4.353, 6.408], [7.685, 6.565, 6.745], [2.194, 2.817, 10.433], [5.07, 0.434, 3.773], [9.292, 3.136, 3.137], [6.963, 2.815, 4.827], [5.029, 10.21, 6.482], [0.106, 5.573, 3.535], [10.615, 10.142, 6.528], [3.872, 0.366, 8.697], [1.461, 5.413, 10.81], [0.798, 3.541, 1.676], [6.426, 3.182, 2.184], [0.02, 9.621, 1.464], [1.322, 1.716, 6.629], [2.565, 0.062, 5.048], [7.542, 9.455, 8.12], [6.948, 6.9, 1.668], [4.425, 2.899, 3.567], [10.192, 1.205, 0.73], [0.51, 7.607, 10.743], [6.083, 4.321, 7.56], [3.094, 9.069, 9.875], [8.562, 4.519, 8.371], [4.029, 9.28, 1.528], [3.86, 8.792, 4.135], [4.856, 6.7, 6.199], [8.376, 8.228, 10.804], [8.571, 4.76, 4.91], [9.363, 2.227, 5.679], [10.691, 4.113, 7.225], [0.914, 3.254, 4.574], [8.951, 7.349, 3.413], [7.221, 3.077, 10.18], [10.164, 6.576, 6.0], [2.914, 6.004, 4.514], [3.82, 7.071, 0.341], [2.296, 6.655, 7.056], [6.43, 7.515, 4.18], [9.202, 5.88, 0.424], [4.408, 1.925, 6.656], [7.789, 10.131, 5.313], [2.095, 7.255, 2.304], [7.318, 0.988, 2.773], [9.611, 10.035, 9.775], [1.364, 0.663, 2.554], [6.843, 5.999, 10.036], [10.602, 3.942, 10.125], [1.347, 0.196, 9.7], [10.26, 6.648, 8.58], [9.786, 1.671, 8.677], [4.104, 4.117, 1.181], [9.751, 0.226, 3.258], [7.264, 0.405, 10.709], [6.327, 1.058, 8.197], [2.096, 9.747, 7.539], [4.914, 1.455, 0.366], [5.777, 9.08, 10.524], [5.354, 5.257, 3.373], [1.029, 8.199, 4.625]], "Si": [[3.382, 6.005, 6.117], [1.124, 3.813, 0.155], [7.805, 6.671, 0.256], [5.036, 3.976, 2.466], [10.767, 0.308, 2.017], [8.538, 3.145, 4.612], [2.558, 10.315, 8.986], [7.486, 7.746, 2.98], [4.267, 8.607, 0.031], [4.939, 0.616, 7.501]], "Y": [[8.224, 2.347, 1.163], [0.629, 7.951, 6.953], [6.615, 8.41, 6.397], [2.865, 2.355, 4.978], [5.784, 10.635, 1.518], [6.38, 5.234, 5.554], [8.758, 0.17, 7.096], [4.408, 7.145, 2.917], [1.978, 9.506, 3.117]]}}, "structure_relaxed_by_dft": {"cubic_cell_side_angstrom": 10.849, "positions_angstrom": {"Al": [[10.118, 8.805, 0.089], [0.099, 3.835, 3.16], [2.046, 6.925, 0.558], [1.43, 6.683, 3.857], [3.865, 2.837, 10.806], [10.582, 5.987, 10.169], [9.255, 5.819, 7.338], [9.861, 3.409, 8.603], [6.007, 1.942, 3.592], [8.17, 10.532, 3.649], [6.953, 4.507, 9.092], [10.535, 0.647, 9.876], [4.22, 10.261, 4.897], [9.575, 6.158, 4.456], [1.323, 10.848, 6.373], [4.571, 3.465, 7.583], [0.131, 2.85, 6.108], [7.578, 9.626, 9.866], [6.123, 1.691, 9.86]], "O": [[7.428, 9.315, 2.558], [4.695, 3.036, 9.269], [3.585, 4.346, 6.393], [7.687, 6.552, 6.722], [2.185, 2.801, 10.396], [5.061, 0.437, 3.769], [9.28, 3.131, 3.127], [6.948, 2.814, 4.82], [5.023, 10.198, 6.472], [0.106, 5.561, 3.529], [10.592, 10.13, 6.537], [3.878, 0.361, 8.693], [1.458, 5.399, 10.786], [0.819, 3.537, 1.678], [6.413, 3.184, 2.173], [0.019, 9.617, 1.453], [1.327, 1.713, 6.637], [2.555, 0.067, 5.039], [7.513, 9.431, 8.111], [6.936, 6.893, 1.673], [4.411, 2.895, 3.555], [10.185, 1.219, 0.719], [0.513, 7.593, 10.732], [6.075, 4.318, 7.546], [3.094, 9.041, 9.853], [8.541, 4.519, 8.367], [4.011, 9.264, 1.516], [3.869, 8.782, 4.127], [4.849, 6.692, 6.198], [8.365, 8.213, 10.792], [8.566, 4.75, 4.906], [9.348, 2.217, 5.677], [10.663, 4.107, 7.22], [0.905, 3.243, 4.574], [8.952, 7.348, 3.408], [7.213, 3.076, 10.164], [10.169, 6.551, 5.995], [2.902, 6.0, 4.512], [3.825, 7.044, 0.338], [2.291, 6.649, 7.064], [6.428, 7.494, 4.184], [9.186, 5.862, 0.437], [4.406, 1.923, 6.646], [7.776, 10.125, 5.303], [2.091, 7.238, 2.295], [7.313, 0.996, 2.772], [9.582, 10.022, 9.764], [1.389, 0.674, 2.529], [6.819, 5.99, 10.031], [10.573, 3.936, 10.117], [1.338, 0.173, 9.684], [10.236, 6.643, 8.576], [9.76, 1.667, 8.662], [4.084, 4.115, 1.169], [9.752, 0.242, 3.249], [7.253, 0.405, 10.7], [6.335, 1.053, 8.186], [2.109, 9.732, 7.514], [4.903, 1.452, 0.366], [5.779, 9.063, 10.51], [5.344, 5.251, 3.37], [1.035, 8.193, 4.62]], "Si": [[3.372, 6.0, 6.113], [1.121, 3.8, 0.149], [7.791, 6.662, 0.263], [5.02, 3.974, 2.456], [10.768, 0.323, 2.004], [8.525, 3.135, 4.606], [2.559, 10.292, 8.968], [7.48, 7.743, 2.983], [4.269, 8.581, 0.024], [4.941, 0.618, 7.491]], "Y": [[8.212, 2.349, 1.158], [0.623, 7.947, 6.946], [6.593, 8.384, 6.391], [2.859, 2.36, 4.975], [5.764, 10.622, 1.525], [6.372, 5.228, 5.536], [8.72, 0.168, 7.095], [4.407, 7.134, 2.911], [1.985, 9.494, 3.098]]}}, "run_times": ["melt and quench on the learned potential PET-MAD-S 1.6 (with VASP's single points, to correct its pressure), 6 runs (97 to 102 atoms): 3,814 to 6,937 s each on 4 vCPUs (AMD EPYC, Intel Xeon).", "r²SCAN+rVV10 relaxation in VASP, 6 runs (97 to 102 atoms): 255 to 1,195 s each on 16 vCPUs (AMD EPYC, Intel Xeon).", "r²SCAN response to a field in VASP, 4 runs (97 to 102 atoms): 696 to 1,795 s each on 16 vCPUs (AMD EPYC, Intel Xeon).", "r²SCAN+rVV10 force constants in VASP, 4 runs (97 to 102 atoms): 397 to 767 s each on 16 vCPUs (AMD EPYC, Intel Xeon).", "r²SCAN+rVV10 elastic constants in VASP, 6 runs (97 to 102 atoms): 747 to 1,154 s each on 16 vCPUs (AMD EPYC, Intel Xeon).", "HSE06 levels in VASP, 4 runs (97 to 102 atoms): 125 to 187 s each on 16 vCPUs (AMD EPYC, Intel Xeon).", "r²SCAN optical spectrum in VASP, 4 runs (97 to 102 atoms): 417 to 775 s each on 16 vCPUs (AMD EPYC, Intel Xeon)."]}